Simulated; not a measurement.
{"material": "amorphous Dy₀.₉Al₀.₁O₁.₅ on GaN", "family": "amorphous insulators on GaN and silicon carbide", "design": {"channel": "GaN", "host": "Dy", "guest": "Al", "share": 0.1, "nitrogen": 0}, "what": "one periodic stack of amorphous Dy₀.₉Al₀.₁O₁.₅ and GaN(0001), with two interfaces", "formula": "Al4Dy38Ga120H18N120O72", "method": "Quenched from the melt with the learned potential PET-MAD, and partly relaxed in r²SCAN (our DFT code) with the channel's inner planes held. The barriers use this stack's line-up, HSE06 edges for the channel, and dielectric-dependent PBE0 edges for the vibrating glass. The channel is two mirrored halves, whose backs are capped with hydrogen and face each other across a gap.", "check_against_measurements": {"summary": "Barriers for holes were compared with 18 photoemission values from three groups, mostly of simple oxides on GaN. A change of insulator within one group's values was 0.63 eV off, against 1.03 eV for predicting no change, but among the metal oxides alone it was hardly better than predicting no change. Barriers for electrons failed the same check (1.6 eV off, no better than no change), and oxynitrides, the interface's own dipole and the other properties are unchecked.", "properties": {"barrier for holes": {"bar": "missed, with an error in a change of 0.63 eV, where 0.5 was allowed and predicting no change gives 1.03", "least_change_taken_as_resolved": "0.65 eV"}}, "failed": {"barrier for electrons": "an error in a change of 1.63 eV, against a bar of 0.50 and 1.60 for predicting no change"}}, "known_limit": "Against 12 measured cases on GaN and SiC, ten of this method's conduction edges were within about 0.8 eV, as often high as low. MgO's was about 3 eV too low, and that of an oxide of Al and Ti 1.5 eV too high. So a change in the barrier for electrons between insulators was no better than predicting none. Where our DFT code holds a lanthanide's 4f shell in the core, it uses pslibrary's PAW files with an added f projector. That projector was set by agreement with VASP, so a repeat in VASP isn't wholly independent.", "caveats": ["The learned potential treated Dy as Y. DFT has Dy with its 4f shell in the core, so the edges leave out any 4f levels.", "By our own rule, a cell is partly crystallised if its cations' strongest Bragg peak is over half a perfect crystal's. Glassy ones have 0.15 to 0.4 of it, and some lie between.", "The hybrid's gaps of these glasses can miss those of real films by about 2 eV either way. Silica's is 9.9 eV against a measured 8.9 (Afanas'ev and Stesmans, 2000), and MgO's barriers on GaN are 2.3 eV for holes and 0.1 for electrons, against a measured 1.2 and 2.8 (Supardan and colleagues, 2019)."], "quench_ps": 13.8, "partly_crystallised": false, "strongest_bragg_peak_of_the_cations": 0.275, "barriers_ev": {"electrons": 1.623, "holes": 0.817}, "r2scan_gap_at_one_k_point_ev": 2.19, "largest_force_left_ev_angstrom": 0.073, "structure_from_learned_potential": {"lattice_angstrom": [[9.567, 5.524, 0.0], [-9.567, 5.524, 0.0], [0.0, 0.0, 46.245]], "sites_fractional": [["Ga", 0.002, 0.4975, 0.6066], ["Ga", 0.1603, 0.8264, 0.608], ["Ga", 0.003, 0.0019, 0.605], ["Ga", 0.1653, 0.3319, 0.607], ["Ga", 0.3348, 0.6657, 0.6089], ["Ga", 0.3367, 0.1672, 0.6042], ["Ga", 0.4991, 0.4985, 0.6064], ["Ga", 0.6637, 0.8328, 0.6045], ["Ga", 0.4961, 0.998, 0.6061], ["Ga", 0.6675, 0.3335, 0.6055], ["Ga", 0.8296, 0.6692, 0.6051], ["Ga", 0.8268, 0.1638, 0.6105], ["N", 0.1693, 0.665, 0.5934], ["N", 0.3276, 0.995, 0.5928], ["N", 0.1687, 0.1688, 0.5922], ["N", 0.3313, 0.4986, 0.5935], ["N", 0.4955, 0.8316, 0.5928], ["N", 0.502, 0.3352, 0.5921], ["N", 0.6622, 0.6647, 0.5915], ["N", 0.8335, 0.0016, 0.5937], ["N", 0.6645, 0.1648, 0.5926], ["N", 0.8353, 0.5017, 0.5933], ["N", 0.9997, 0.8338, 0.5923], ["N", 0.9959, 0.3269, 0.5941], ["Ga", 0.1677, 0.6668, 0.5511], ["Ga", 0.3323, 0.9986, 0.5506], ["Ga", 0.1669, 0.1674, 0.5501], ["Ga", 0.333, 0.5002, 0.551], ["Ga", 0.4985, 0.8326, 0.5505], ["Ga", 0.5007, 0.3341, 0.55], ["Ga", 0.666, 0.6661, 0.5499], ["Ga", 0.8335, 0.0012, 0.5509], ["Ga", 0.667, 0.1662, 0.5507], ["Ga", 0.834, 0.5003, 0.5506], ["Ga", 0.0007, 0.8335, 0.5503], ["Ga", 0.9989, 0.3317, 0.5513], ["N", 0.0, 0.5, 0.5367], ["N", 0.1667, 0.8333, 0.5367], ["N", 0.0, 0.0, 0.5367], ["N", 0.1667, 0.3333, 0.5367], ["N", 0.3333, 0.6667, 0.5367], ["N", 0.3333, 0.1667, 0.5367], ["N", 0.5, 0.5, 0.5367], ["N", 0.6667, 0.8333, 0.5367], ["N", 0.5, 0.0, 0.5367], ["N", 0.6667, 0.3333, 0.5367], ["N", 0.8333, 0.6667, 0.5367], ["N", 0.8333, 0.1667, 0.5367], ["Ga", 0.0, 0.5, 0.4944], ["Ga", 0.1667, 0.8333, 0.4944], ["Ga", 0.0, 0.0, 0.4944], ["Ga", 0.1667, 0.3333, 0.4944], ["Ga", 0.3333, 0.6667, 0.4944], ["Ga", 0.3333, 0.1667, 0.4944], ["Ga", 0.5, 0.5, 0.4944], ["Ga", 0.6667, 0.8333, 0.4944], ["Ga", 0.5, 0.0, 0.4944], ["Ga", 0.6667, 0.3333, 0.4944], ["Ga", 0.8333, 0.6667, 0.4944], ["Ga", 0.8333, 0.1667, 0.4944], ["N", 0.1667, 0.6667, 0.4806], ["N", 0.3333, 1.0, 0.4806], ["N", 0.1667, 0.1667, 0.4806], ["N", 0.3333, 0.5, 0.4806], ["N", 0.5, 0.8333, 0.4806], ["N", 0.5, 0.3333, 0.4806], ["N", 0.6667, 0.6667, 0.4806], ["N", 0.8333, 1.0, 0.4806], ["N", 0.6667, 0.1667, 0.4806], ["N", 0.8333, 0.5, 0.4806], ["N", 0.0, 0.8333, 0.4806], ["N", 1.0, 0.3333, 0.4806], ["Ga", 0.1667, 0.6667, 0.4382], ["Ga", 0.3333, 1.0, 0.4382], ["Ga", 0.1667, 0.1667, 0.4382], ["Ga", 0.3333, 0.5, 0.4382], ["Ga", 0.5, 0.8333, 0.4382], ["Ga", 0.5, 0.3333, 0.4382], ["Ga", 0.6667, 0.6667, 0.4382], ["Ga", 0.8333, 1.0, 0.4382], ["Ga", 0.6667, 0.1667, 0.4382], ["Ga", 0.8333, 0.5, 0.4382], ["Ga", 0.0, 0.8333, 0.4382], ["Ga", 1.0, 0.3333, 0.4382], ["N", 0.0, 0.5, 0.4244], ["N", 0.1667, 0.8333, 0.4244], ["N", 0.0, 0.0, 0.4244], ["N", 0.1667, 0.3333, 0.4244], ["N", 0.3333, 0.6667, 0.4244], ["N", 0.3333, 0.1667, 0.4244], ["N", 0.5, 0.5, 0.4244], ["N", 0.6667, 0.8333, 0.4244], ["N", 0.5, 0.0, 0.4244], ["N", 0.6667, 0.3333, 0.4244], ["N", 0.8333, 0.6667, 0.4244], ["N", 0.8333, 0.1667, 0.4244], ["Ga", 0.0, 0.5, 0.3821], ["Ga", 0.1667, 0.8333, 0.3821], ["Ga", 0.0, 0.0, 0.3821], ["Ga", 0.1667, 0.3333, 0.3821], ["Ga", 0.3333, 0.6667, 0.3821], ["Ga", 0.3333, 0.1667, 0.3821], ["Ga", 0.5, 0.5, 0.3821], ["Ga", 0.6667, 0.8333, 0.3821], ["Ga", 0.5, 0.0, 0.3821], ["Ga", 0.6667, 0.3333, 0.3821], ["Ga", 0.8333, 0.6667, 0.3821], ["Ga", 0.8333, 0.1667, 0.3821], ["N", 0.1667, 0.6667, 0.3682], ["N", 0.3333, 1.0, 0.3682], ["N", 0.1667, 0.1667, 0.3682], ["N", 0.3333, 0.5, 0.3682], ["N", 0.5, 0.8333, 0.3682], ["N", 0.5, 0.3333, 0.3682], ["N", 0.6667, 0.6667, 0.3682], ["N", 0.8333, 1.0, 0.3682], ["N", 0.6667, 0.1667, 0.3682], ["N", 0.8333, 0.5, 0.3682], ["N", 0.0, 0.8333, 0.3682], ["N", 1.0, 0.3333, 0.3682], ["H", 0.3333, 1.0, 0.3462], ["H", 0.1667, 0.1667, 0.3462], ["H", 0.3333, 0.5, 0.3462], ["H", 0.5, 0.8333, 0.3462], ["H", 0.6667, 0.6667, 0.3462], ["H", 0.6667, 0.1667, 0.3462], ["H", 0.8333, 0.5, 0.3462], ["H", 0.0, 0.8333, 0.3462], ["H", 1.0, 0.3333, 0.3462], ["Ga", 0.0088, 0.5023, 0.9991], ["Ga", 0.1672, 0.8338, 0.9979], ["Ga", 0.0002, 0.9978, 0.9982], ["Ga", 0.1705, 0.3341, 0.9989], ["Ga", 0.3375, 0.6758, 0.0012], ["Ga", 0.336, 0.1653, 0.0087], ["Ga", 0.5009, 0.5007, 0.9993], ["Ga", 0.6677, 0.8305, 0.0011], ["Ga", 0.5089, 0.0018, 0.0031], ["Ga", 0.6735, 0.3356, 0.9992], ["Ga", 0.8351, 0.6644, 0.9972], ["Ga", 0.8378, 0.1704, 0.0006], ["N", 0.1685, 0.672, 0.0143], ["N", 0.3351, 0.9975, 0.0144], ["N", 0.1672, 0.1649, 0.0134], ["N", 0.3352, 0.503, 0.0132], ["N", 0.5055, 0.8343, 0.0158], ["N", 0.5039, 0.3337, 0.0137], ["N", 0.6697, 0.6628, 0.0137], ["N", 0.8372, 0.001, 0.0135], ["N", 0.6726, 0.1724, 0.0151], ["N", 0.8388, 0.5013, 0.0128], ["N", 0.0005, 0.833, 0.0124], ["N", 0.0064, 0.3345, 0.0139], ["Ga", 0.1664, 0.6672, 0.056], ["Ga", 0.3327, 0.9968, 0.0572], ["Ga", 0.164, 0.1663, 0.0567], ["Ga", 0.3335, 0.5005, 0.0557], ["Ga", 0.5008, 0.8326, 0.0572], ["Ga", 0.5032, 0.3359, 0.0569], ["Ga", 0.6679, 0.6663, 0.0558], ["Ga", 0.8338, 0.0002, 0.0558], ["Ga", 0.6683, 0.1683, 0.0567], ["Ga", 0.8348, 0.501, 0.0553], ["Ga", 0.9996, 0.8328, 0.0551], ["Ga", 0.0008, 0.334, 0.0559], ["N", 0.0, 0.5, 0.07], ["N", 0.1667, 0.8333, 0.07], ["N", 0.0, 0.0, 0.07], ["N", 0.1667, 0.3333, 0.07], ["N", 0.3333, 0.6667, 0.07], ["N", 0.3333, 0.1667, 0.07], ["N", 0.5, 0.5, 0.07], ["N", 0.6667, 0.8333, 0.07], ["N", 0.5, 0.0, 0.07], ["N", 0.6667, 0.3333, 0.07], ["N", 0.8333, 0.6667, 0.07], ["N", 0.8333, 0.1667, 0.07], ["Ga", 0.0, 0.5, 0.1123], ["Ga", 0.1667, 0.8333, 0.1123], ["Ga", 0.0, 0.0, 0.1123], ["Ga", 0.1667, 0.3333, 0.1123], ["Ga", 0.3333, 0.6667, 0.1123], ["Ga", 0.3333, 0.1667, 0.1123], ["Ga", 0.5, 0.5, 0.1123], ["Ga", 0.6667, 0.8333, 0.1123], ["Ga", 0.5, 0.0, 0.1123], ["Ga", 0.6667, 0.3333, 0.1123], ["Ga", 0.8333, 0.6667, 0.1123], ["Ga", 0.8333, 0.1667, 0.1123], ["N", 0.1667, 0.6667, 0.1262], ["N", 0.3333, 1.0, 0.1262], ["N", 0.1667, 0.1667, 0.1262], ["N", 0.3333, 0.5, 0.1262], ["N", 0.5, 0.8333, 0.1262], ["N", 0.5, 0.3333, 0.1262], ["N", 0.6667, 0.6667, 0.1262], ["N", 0.8333, 1.0, 0.1262], ["N", 0.6667, 0.1667, 0.1262], ["N", 0.8333, 0.5, 0.1262], ["N", 0.0, 0.8333, 0.1262], ["N", 1.0, 0.3333, 0.1262], ["Ga", 0.1667, 0.6667, 0.1685], ["Ga", 0.3333, 1.0, 0.1685], ["Ga", 0.1667, 0.1667, 0.1685], ["Ga", 0.3333, 0.5, 0.1685], ["Ga", 0.5, 0.8333, 0.1685], ["Ga", 0.5, 0.3333, 0.1685], ["Ga", 0.6667, 0.6667, 0.1685], ["Ga", 0.8333, 1.0, 0.1685], ["Ga", 0.6667, 0.1667, 0.1685], ["Ga", 0.8333, 0.5, 0.1685], ["Ga", 0.0, 0.8333, 0.1685], ["Ga", 1.0, 0.3333, 0.1685], ["N", 0.0, 0.5, 0.1823], ["N", 0.1667, 0.8333, 0.1823], ["N", 0.0, 0.0, 0.1823], ["N", 0.1667, 0.3333, 0.1823], ["N", 0.3333, 0.6667, 0.1823], ["N", 0.3333, 0.1667, 0.1823], ["N", 0.5, 0.5, 0.1823], ["N", 0.6667, 0.8333, 0.1823], ["N", 0.5, 0.0, 0.1823], ["N", 0.6667, 0.3333, 0.1823], ["N", 0.8333, 0.6667, 0.1823], ["N", 0.8333, 0.1667, 0.1823], ["Ga", 0.0, 0.5, 0.2246], ["Ga", 0.1667, 0.8333, 0.2246], ["Ga", 0.0, 0.0, 0.2246], ["Ga", 0.1667, 0.3333, 0.2246], ["Ga", 0.3333, 0.6667, 0.2246], ["Ga", 0.3333, 0.1667, 0.2246], ["Ga", 0.5, 0.5, 0.2246], ["Ga", 0.6667, 0.8333, 0.2246], ["Ga", 0.5, 0.0, 0.2246], ["Ga", 0.6667, 0.3333, 0.2246], ["Ga", 0.8333, 0.6667, 0.2246], ["Ga", 0.8333, 0.1667, 0.2246], ["N", 0.1667, 0.6667, 0.2385], ["N", 0.3333, 1.0, 0.2385], ["N", 0.1667, 0.1667, 0.2385], ["N", 0.3333, 0.5, 0.2385], ["N", 0.5, 0.8333, 0.2385], ["N", 0.5, 0.3333, 0.2385], ["N", 0.6667, 0.6667, 0.2385], ["N", 0.8333, 1.0, 0.2385], ["N", 0.6667, 0.1667, 0.2385], ["N", 0.8333, 0.5, 0.2385], ["N", 0.0, 0.8333, 0.2385], ["N", 1.0, 0.3333, 0.2385], ["H", 0.3333, 1.0, 0.2605], ["H", 0.1667, 0.1667, 0.2605], ["H", 0.3333, 0.5, 0.2605], ["H", 0.5, 0.8333, 0.2605], ["H", 0.6667, 0.6667, 0.2605], ["H", 0.6667, 0.1667, 0.2605], ["H", 0.8333, 0.5, 0.2605], ["H", 0.0, 0.8333, 0.2605], ["H", 1.0, 0.3333, 0.2605], ["O", 0.4981, 0.4811, 0.9601], ["O", 0.3015, 0.6602, 0.8461], ["Dy", 0.2397, 0.5235, 0.937], ["Al", 0.1793, 0.17, 0.6587], ["O", 0.9262, 0.3221, 0.7841], ["O", 0.0622, 0.8698, 0.762], ["Dy", 0.3204, 0.3005, 0.7625], ["Dy", 0.665, 0.527, 0.7859], ["Dy", 0.9256, 0.9809, 0.871], ["Dy", 0.7404, 0.9694, 0.7435], ["Dy", 0.6645, 0.1624, 0.9345], ["O", 0.4421, 0.6305, 0.9126], ["Dy", 0.0986, 0.9232, 0.807], ["O", 0.2707, 0.897, 0.715], ["O", 0.5694, 0.6723, 0.845], ["O", 0.8421, 0.6583, 0.9568], ["O", 0.8311, 0.1694, 0.9611], ["O", 0.1144, 0.5151, 0.901], ["O", 0.0029, 0.0015, 0.9572], ["O", 0.8656, 0.1315, 0.8494], ["O", 0.1877, 0.1463, 0.7991], ["Dy", 0.8104, 0.994, 0.9365], ["O", 0.118, 0.7379, 0.8219], ["O", 0.7905, 0.3081, 0.8978], ["Al", 0.6393, 0.1601, 0.6603], ["Dy", 0.0855, 0.017, 0.7288], ["Dy", 0.9584, 0.5319, 0.8023], ["O", 0.1115, 0.9899, 0.8929], ["O", 0.9407, 0.4626, 0.8484], ["O", 0.4606, 0.3896, 0.8037], ["O", 0.5314, 0.4877, 0.7438], ["O", 0.3339, 0.1772, 0.6444], ["O", 0.3112, 0.8577, 0.8889], ["Dy", 0.7769, 0.3816, 0.7306], ["Dy", 0.5009, 0.3318, 0.9294], ["Dy", 0.7511, 0.674, 0.7252], ["O", 0.5032, 0.5057, 0.647], ["O", 0.7969, 0.5774, 0.8228], ["O", 0.4572, 0.1161, 0.9179], ["Dy", 0.9293, 0.6063, 0.6697], ["Dy", 0.1509, 0.1713, 0.9261], ["Al", 0.521, 0.6654, 0.6613], ["O", 0.0864, 0.2, 0.7482], ["O", 0.3311, 0.2634, 0.8995], ["O", 0.8496, 0.5765, 0.7549], ["O", 0.9576, 0.6572, 0.8974], ["O", 0.225, 0.1365, 0.6929], ["O", 0.8269, 0.6888, 0.6444], ["Dy", 0.4464, 0.6446, 0.7472], ["Dy", 0.0117, 0.3348, 0.8721], ["O", 0.7871, 0.1524, 0.6496], ["O", 0.8695, 0.9381, 0.7134], ["Dy", 0.3547, 0.5127, 0.8216], ["O", 0.459, 0.7201, 0.7934], ["O", 0.609, 0.6906, 0.6943], ["O", 0.147, 0.3437, 0.8377], ["O", 0.0242, 0.0245, 0.6456], ["Dy", 0.0099, 0.1804, 0.8063], ["Dy", 0.8821, 0.4919, 0.9299], ["O", 0.5579, 0.9235, 0.84], ["Dy", 0.4745, 0.0353, 0.7373], ["O", 0.921, 0.9355, 0.8253], ["O", 0.3362, 0.7073, 0.9624], ["O", 0.5557, 0.1716, 0.6937], ["Dy", 0.1252, 0.6746, 0.8679], ["Dy", 0.6758, 0.8395, 0.8118], ["Dy", 0.4806, 0.7614, 0.875], ["O", 0.171, 0.3189, 0.6485], ["O", 0.1341, 0.6138, 0.769], ["O", 0.6987, 0.7562, 0.7659], ["O", 0.9939, 0.4913, 0.7105], ["Dy", 0.0859, 0.7184, 0.7362], ["Dy", 0.1711, 0.4881, 0.6743], ["Dy", 0.8378, 0.8659, 0.6685], ["O", 0.3563, 0.6486, 0.65], ["O", 0.5229, 0.0084, 0.9645], ["O", 0.724, 0.165, 0.7413], ["Dy", 0.7452, 0.4622, 0.8634], ["O", 0.6731, 0.8177, 0.962], ["O", 0.6505, 0.818, 0.6439], ["O", 0.9796, 0.1551, 0.9035], ["O", 0.6883, 0.3273, 0.783], ["O", 0.4885, 0.0122, 0.646], ["O", 0.1897, 0.327, 0.9593], ["O", 0.726, 0.4872, 0.6972], ["O", 0.2736, 0.4612, 0.7765], ["Dy", 0.6352, 0.6547, 0.9304], ["O", 0.6561, 0.3201, 0.6456], ["O", 0.5227, 0.8633, 0.735], ["O", 0.1451, 0.8079, 0.6477], ["O", 0.5695, 0.2387, 0.8525], ["O", 0.5376, 0.0482, 0.7872], ["Dy", 0.0974, 0.4136, 0.7487], ["O", 0.1765, 0.8635, 0.958], ["Dy", 0.3583, 0.8824, 0.9357], ["Dy", 0.0004, 0.8241, 0.928], ["Dy", 0.3363, 0.0788, 0.8769], ["O", 0.9619, 0.7682, 0.7013], ["O", 0.2695, 0.5122, 0.7157], ["Dy", 0.673, 0.115, 0.864], ["Dy", 0.5267, 0.3589, 0.6761], ["O", 0.7828, 0.0496, 0.7882], ["O", 0.6664, 0.4917, 0.9063], ["O", 0.3773, 0.1418, 0.758], ["O", 0.0193, 0.4998, 0.6461], ["O", 0.0357, 0.5059, 0.9601], ["O", 0.8155, 0.8373, 0.9068], ["Al", 0.7317, 0.1837, 0.7808], ["Dy", 0.3611, 0.8316, 0.8126], ["O", 0.6403, 0.9857, 0.9039], ["Dy", 0.4637, 0.1869, 0.8055], ["Dy", 0.3026, 0.9793, 0.6718], ["O", 0.311, 0.006, 0.8307], ["O", 0.6779, 0.3396, 0.9587]]}, "structure_after_r2scan": {"lattice_angstrom": [[9.567, 5.524, 0.0], [-9.567, 5.524, 0.0], [0.0, 0.0, 46.245]], "sites_fractional": [["Ga", 0.001, 0.4998, 0.6072], ["Ga", 0.161, 0.8286, 0.6077], ["Ga", 0.0008, 0.0016, 0.6057], ["Ga", 0.1641, 0.333, 0.6068], ["Ga", 0.335, 0.667, 0.6085], ["Ga", 0.3339, 0.1661, 0.6041], ["Ga", 0.4985, 0.4992, 0.6073], ["Ga", 0.665, 0.8334, 0.6053], ["Ga", 0.4948, 0.9985, 0.6057], ["Ga", 0.6656, 0.3347, 0.6066], ["Ga", 0.8297, 0.6686, 0.6052], ["Ga", 0.8249, 0.1656, 0.6109], ["N", 0.1688, 0.6652, 0.5934], ["N", 0.3277, 0.9968, 0.5921], ["N", 0.1663, 0.1688, 0.5923], ["N", 0.3312, 0.4991, 0.5935], ["N", 0.497, 0.8326, 0.593], ["N", 0.5004, 0.3354, 0.5927], ["N", 0.6615, 0.6646, 0.5917], ["N", 0.8328, 0.0034, 0.594], ["N", 0.6634, 0.1671, 0.5928], ["N", 0.8336, 0.5005, 0.5933], ["N", 0.9984, 0.8347, 0.5923], ["N", 0.9949, 0.3288, 0.5943], ["Ga", 0.1675, 0.6667, 0.5512], ["Ga", 0.3323, 0.9989, 0.5504], ["Ga", 0.1664, 0.1672, 0.5503], ["Ga", 0.3332, 0.5002, 0.5511], ["Ga", 0.4989, 0.8328, 0.5507], ["Ga", 0.5008, 0.3344, 0.5505], ["Ga", 0.6658, 0.6661, 0.5502], ["Ga", 0.8334, 0.0015, 0.5513], ["Ga", 0.6669, 0.1669, 0.5509], ["Ga", 0.8336, 0.4999, 0.5509], ["Ga", 0.0004, 0.8338, 0.5505], ["Ga", 0.9986, 0.332, 0.5516], ["N", 0.0, 0.5, 0.5367], ["N", 0.1667, 0.8333, 0.5367], ["N", 0.0, 0.0, 0.5367], ["N", 0.1667, 0.3333, 0.5367], ["N", 0.3333, 0.6667, 0.5367], ["N", 0.3333, 0.1667, 0.5367], ["N", 0.5, 0.5, 0.5367], ["N", 0.6667, 0.8333, 0.5367], ["N", 0.5, 0.0, 0.5367], ["N", 0.6667, 0.3333, 0.5367], ["N", 0.8333, 0.6667, 0.5367], ["N", 0.8333, 0.1667, 0.5367], ["Ga", 0.0, 0.5, 0.4944], ["Ga", 0.1667, 0.8333, 0.4944], ["Ga", 0.0, 0.0, 0.4944], ["Ga", 0.1667, 0.3333, 0.4944], ["Ga", 0.3333, 0.6667, 0.4944], ["Ga", 0.3333, 0.1667, 0.4944], ["Ga", 0.5, 0.5, 0.4944], ["Ga", 0.6667, 0.8333, 0.4944], ["Ga", 0.5, 0.0, 0.4944], ["Ga", 0.6667, 0.3333, 0.4944], ["Ga", 0.8333, 0.6667, 0.4944], ["Ga", 0.8333, 0.1667, 0.4944], ["N", 0.1667, 0.6667, 0.4806], ["N", 0.3333, 1.0, 0.4806], ["N", 0.1667, 0.1667, 0.4806], ["N", 0.3333, 0.5, 0.4806], ["N", 0.5, 0.8333, 0.4806], ["N", 0.5, 0.3333, 0.4806], ["N", 0.6667, 0.6667, 0.4806], ["N", 0.8333, 1.0, 0.4806], ["N", 0.6667, 0.1667, 0.4806], ["N", 0.8333, 0.5, 0.4806], ["N", 0.0, 0.8333, 0.4806], ["N", 1.0, 0.3333, 0.4806], ["Ga", 0.1667, 0.6667, 0.4382], ["Ga", 0.3333, 1.0, 0.4382], ["Ga", 0.1667, 0.1667, 0.4382], ["Ga", 0.3333, 0.5, 0.4382], ["Ga", 0.5, 0.8333, 0.4382], ["Ga", 0.5, 0.3333, 0.4382], ["Ga", 0.6667, 0.6667, 0.4382], ["Ga", 0.8333, 1.0, 0.4382], ["Ga", 0.6667, 0.1667, 0.4382], ["Ga", 0.8333, 0.5, 0.4382], ["Ga", 0.0, 0.8333, 0.4382], ["Ga", 1.0, 0.3333, 0.4382], ["N", 0.0, 0.5, 0.4244], ["N", 0.1667, 0.8333, 0.4244], ["N", 0.0, 0.0, 0.4244], ["N", 0.1667, 0.3333, 0.4244], ["N", 0.3333, 0.6667, 0.4244], ["N", 0.3333, 0.1667, 0.4244], ["N", 0.5, 0.5, 0.4244], ["N", 0.6667, 0.8333, 0.4244], ["N", 0.5, 0.0, 0.4244], ["N", 0.6667, 0.3333, 0.4244], ["N", 0.8333, 0.6667, 0.4244], ["N", 0.8333, 0.1667, 0.4244], ["Ga", 0.0, 0.5, 0.3821], ["Ga", 0.1667, 0.8333, 0.3821], ["Ga", 0.0, 0.0, 0.3821], ["Ga", 0.1667, 0.3333, 0.3821], ["Ga", 0.3333, 0.6667, 0.3821], ["Ga", 0.3333, 0.1667, 0.3821], ["Ga", 0.5, 0.5, 0.3821], ["Ga", 0.6667, 0.8333, 0.3821], ["Ga", 0.5, 0.0, 0.3821], ["Ga", 0.6667, 0.3333, 0.3821], ["Ga", 0.8333, 0.6667, 0.3821], ["Ga", 0.8333, 0.1667, 0.3821], ["N", 0.1667, 0.6667, 0.3682], ["N", 0.3333, 1.0, 0.3682], ["N", 0.1667, 0.1667, 0.3682], ["N", 0.3333, 0.5, 0.3682], ["N", 0.5, 0.8333, 0.3682], ["N", 0.5, 0.3333, 0.3682], ["N", 0.6667, 0.6667, 0.3682], ["N", 0.8333, 1.0, 0.3682], ["N", 0.6667, 0.1667, 0.3682], ["N", 0.8333, 0.5, 0.3682], ["N", 0.0, 0.8333, 0.3682], ["N", 1.0, 0.3333, 0.3682], ["H", 0.3333, 1.0, 0.3462], ["H", 0.1667, 0.1667, 0.3462], ["H", 0.3333, 0.5, 0.3462], ["H", 0.5, 0.8333, 0.3462], ["H", 0.6667, 0.6667, 0.3462], ["H", 0.6667, 0.1667, 0.3462], ["H", 0.8333, 0.5, 0.3462], ["H", 0.0, 0.8333, 0.3462], ["H", 1.0, 0.3333, 0.3462], ["Ga", 0.0062, 0.5017, 0.9992], ["Ga", 0.1647, 0.833, 0.9976], ["Ga", 0.9973, 0.9968, 0.9978], ["Ga", 0.1688, 0.3338, 0.9987], ["Ga", 0.335, 0.6747, 0.0009], ["Ga", 0.3342, 0.1644, 0.0082], ["Ga", 0.4991, 0.5007, 0.9993], ["Ga", 0.6652, 0.8286, 0.001], ["Ga", 0.5074, 0.0006, 0.0027], ["Ga", 0.6714, 0.335, 0.999], ["Ga", 0.8329, 0.6632, 0.9968], ["Ga", 0.8359, 0.1702, 1.0], ["N", 0.1665, 0.6715, 0.0143], ["N", 0.3337, 0.9967, 0.0141], ["N", 0.1652, 0.164, 0.0131], ["N", 0.3334, 0.5025, 0.0132], ["N", 0.5035, 0.8332, 0.0157], ["N", 0.5021, 0.3333, 0.0136], ["N", 0.6684, 0.6622, 0.0137], ["N", 0.8347, 0.0003, 0.0132], ["N", 0.6708, 0.1716, 0.0149], ["N", 0.8366, 0.5006, 0.0129], ["N", 0.9985, 0.8325, 0.0122], ["N", 0.0044, 0.3338, 0.0138], ["Ga", 0.1661, 0.6672, 0.0559], ["Ga", 0.3327, 0.9967, 0.0569], ["Ga", 0.1636, 0.1662, 0.0565], ["Ga", 0.3333, 0.5006, 0.0555], ["Ga", 0.5005, 0.8325, 0.0569], ["Ga", 0.5029, 0.3358, 0.0567], ["Ga", 0.6678, 0.6662, 0.0556], ["Ga", 0.8334, 0.0002, 0.0555], ["Ga", 0.6681, 0.1682, 0.0564], ["Ga", 0.8345, 0.501, 0.0552], ["Ga", 0.9992, 0.8326, 0.0549], ["Ga", 0.0004, 0.3338, 0.0557], ["N", 0.0, 0.5, 0.07], ["N", 0.1667, 0.8333, 0.07], ["N", 0.0, 0.0, 0.07], ["N", 0.1667, 0.3333, 0.07], ["N", 0.3333, 0.6667, 0.07], ["N", 0.3333, 0.1667, 0.07], ["N", 0.5, 0.5, 0.07], ["N", 0.6667, 0.8333, 0.07], ["N", 0.5, 0.0, 0.07], ["N", 0.6667, 0.3333, 0.07], ["N", 0.8333, 0.6667, 0.07], ["N", 0.8333, 0.1667, 0.07], ["Ga", 0.0, 0.5, 0.1123], ["Ga", 0.1667, 0.8333, 0.1123], ["Ga", 0.0, 0.0, 0.1123], ["Ga", 0.1667, 0.3333, 0.1123], ["Ga", 0.3333, 0.6667, 0.1123], ["Ga", 0.3333, 0.1667, 0.1123], ["Ga", 0.5, 0.5, 0.1123], ["Ga", 0.6667, 0.8333, 0.1123], ["Ga", 0.5, 0.0, 0.1123], ["Ga", 0.6667, 0.3333, 0.1123], ["Ga", 0.8333, 0.6667, 0.1123], ["Ga", 0.8333, 0.1667, 0.1123], ["N", 0.1667, 0.6667, 0.1262], ["N", 0.3333, 1.0, 0.1262], ["N", 0.1667, 0.1667, 0.1262], ["N", 0.3333, 0.5, 0.1262], ["N", 0.5, 0.8333, 0.1262], ["N", 0.5, 0.3333, 0.1262], ["N", 0.6667, 0.6667, 0.1262], ["N", 0.8333, 1.0, 0.1262], ["N", 0.6667, 0.1667, 0.1262], ["N", 0.8333, 0.5, 0.1262], ["N", 0.0, 0.8333, 0.1262], ["N", 1.0, 0.3333, 0.1262], ["Ga", 0.1667, 0.6667, 0.1685], ["Ga", 0.3333, 1.0, 0.1685], ["Ga", 0.1667, 0.1667, 0.1685], ["Ga", 0.3333, 0.5, 0.1685], ["Ga", 0.5, 0.8333, 0.1685], ["Ga", 0.5, 0.3333, 0.1685], ["Ga", 0.6667, 0.6667, 0.1685], ["Ga", 0.8333, 1.0, 0.1685], ["Ga", 0.6667, 0.1667, 0.1685], ["Ga", 0.8333, 0.5, 0.1685], ["Ga", 0.0, 0.8333, 0.1685], ["Ga", 1.0, 0.3333, 0.1685], ["N", 0.0, 0.5, 0.1823], ["N", 0.1667, 0.8333, 0.1823], ["N", 0.0, 0.0, 0.1823], ["N", 0.1667, 0.3333, 0.1823], ["N", 0.3333, 0.6667, 0.1823], ["N", 0.3333, 0.1667, 0.1823], ["N", 0.5, 0.5, 0.1823], ["N", 0.6667, 0.8333, 0.1823], ["N", 0.5, 0.0, 0.1823], ["N", 0.6667, 0.3333, 0.1823], ["N", 0.8333, 0.6667, 0.1823], ["N", 0.8333, 0.1667, 0.1823], ["Ga", 0.0, 0.5, 0.2246], ["Ga", 0.1667, 0.8333, 0.2246], ["Ga", 0.0, 0.0, 0.2246], ["Ga", 0.1667, 0.3333, 0.2246], ["Ga", 0.3333, 0.6667, 0.2246], ["Ga", 0.3333, 0.1667, 0.2246], ["Ga", 0.5, 0.5, 0.2246], ["Ga", 0.6667, 0.8333, 0.2246], ["Ga", 0.5, 0.0, 0.2246], ["Ga", 0.6667, 0.3333, 0.2246], ["Ga", 0.8333, 0.6667, 0.2246], ["Ga", 0.8333, 0.1667, 0.2246], ["N", 0.1667, 0.6667, 0.2385], ["N", 0.3333, 1.0, 0.2385], ["N", 0.1667, 0.1667, 0.2385], ["N", 0.3333, 0.5, 0.2385], ["N", 0.5, 0.8333, 0.2385], ["N", 0.5, 0.3333, 0.2385], ["N", 0.6667, 0.6667, 0.2385], ["N", 0.8333, 1.0, 0.2385], ["N", 0.6667, 0.1667, 0.2385], ["N", 0.8333, 0.5, 0.2385], ["N", 0.0, 0.8333, 0.2385], ["N", 1.0, 0.3333, 0.2385], ["H", 0.3333, 1.0, 0.2605], ["H", 0.1667, 0.1667, 0.2605], ["H", 0.3333, 0.5, 0.2605], ["H", 0.5, 0.8333, 0.2605], ["H", 0.6667, 0.6667, 0.2605], ["H", 0.6667, 0.1667, 0.2605], ["H", 0.8333, 0.5, 0.2605], ["H", 0.0, 0.8333, 0.2605], ["H", 1.0, 0.3333, 0.2605], ["O", 0.4939, 0.4813, 0.9602], ["O", 0.285, 0.6597, 0.8468], ["Dy", 0.226, 0.5201, 0.9367], ["Al", 0.1729, 0.1719, 0.659], ["O", 0.9014, 0.3229, 0.7826], ["O", 0.0442, 0.8671, 0.762], ["Dy", 0.3092, 0.3116, 0.7637], ["Dy", 0.6467, 0.5311, 0.7886], ["Dy", 0.9094, 0.9795, 0.8706], ["Dy", 0.7308, 0.9711, 0.7422], ["Dy", 0.6576, 0.162, 0.934], ["O", 0.4285, 0.6306, 0.9124], ["Dy", 0.0782, 0.9194, 0.8071], ["O", 0.2445, 0.9016, 0.7155], ["O", 0.555, 0.6756, 0.8444], ["O", 0.8384, 0.6555, 0.9566], ["O", 0.8278, 0.1703, 0.9607], ["O", 0.0938, 0.5108, 0.9016], ["O", 0.9938, 0.9991, 0.9569], ["O", 0.8471, 0.1299, 0.8487], ["O", 0.1742, 0.1429, 0.7987], ["Dy", 0.7966, 0.9888, 0.9364], ["O", 0.1013, 0.7363, 0.8221], ["O", 0.7778, 0.3061, 0.897], ["Al", 0.6308, 0.1606, 0.6607], ["Dy", 0.0953, 0.0337, 0.7316], ["Dy", 0.9408, 0.5334, 0.802], ["O", 0.0964, 0.989, 0.8925], ["O", 0.9272, 0.4617, 0.8481], ["O", 0.4398, 0.3901, 0.8048], ["O", 0.5127, 0.4966, 0.7468], ["O", 0.325, 0.1735, 0.6442], ["O", 0.2928, 0.8555, 0.8894], ["Dy", 0.7542, 0.3777, 0.7353], ["Dy", 0.4899, 0.3269, 0.9302], ["Dy", 0.7306, 0.6694, 0.7273], ["O", 0.4988, 0.5034, 0.648], ["O", 0.7823, 0.5774, 0.8244], ["O", 0.4483, 0.1117, 0.9183], ["Dy", 0.8688, 0.5475, 0.6714], ["Dy", 0.1359, 0.1691, 0.9256], ["Al", 0.5209, 0.6671, 0.6616], ["O", 0.0717, 0.204, 0.7501], ["O", 0.3202, 0.2585, 0.9003], ["O", 0.8295, 0.5765, 0.7582], ["O", 0.9409, 0.653, 0.8973], ["O", 0.2322, 0.1607, 0.6935], ["O", 0.8234, 0.676, 0.6442], ["Dy", 0.4286, 0.6496, 0.748], ["Dy", 0.9953, 0.3325, 0.8713], ["O", 0.7825, 0.1614, 0.6497], ["O", 0.8743, 0.9371, 0.715], ["Dy", 0.3366, 0.5148, 0.8217], ["O", 0.4396, 0.7214, 0.7938], ["O", 0.5995, 0.6935, 0.6955], ["O", 0.1291, 0.3415, 0.8367], ["O", 0.0199, 0.023, 0.6465], ["Dy", 0.9948, 0.1793, 0.8049], ["Dy", 0.877, 0.4897, 0.9295], ["O", 0.5381, 0.9239, 0.8399], ["Dy", 0.4537, 0.0315, 0.7377], ["O", 0.9051, 0.9395, 0.8244], ["O", 0.3283, 0.7037, 0.9624], ["O", 0.5317, 0.1578, 0.6927], ["Dy", 0.1083, 0.6722, 0.8676], ["Dy", 0.6581, 0.8454, 0.8113], ["Dy", 0.4665, 0.7609, 0.8745], ["O", 0.167, 0.3217, 0.6482], ["O", 0.1144, 0.6158, 0.7681], ["O", 0.6822, 0.7644, 0.7665], ["O", 0.9608, 0.4795, 0.7123], ["Dy", 0.0608, 0.715, 0.7348], ["Dy", 0.1692, 0.4948, 0.6732], ["Dy", 0.8439, 0.8513, 0.6705], ["O", 0.3566, 0.6507, 0.6495], ["O", 0.5211, 0.0035, 0.9641], ["O", 0.6973, 0.1587, 0.7418], ["Dy", 0.7309, 0.4567, 0.8639], ["O", 0.6658, 0.8113, 0.962], ["O", 0.6576, 0.8151, 0.6446], ["O", 0.9654, 0.1531, 0.9027], ["O", 0.6617, 0.3226, 0.7842], ["O", 0.4852, 0.0148, 0.645], ["O", 0.1842, 0.3264, 0.9591], ["O", 0.6833, 0.4639, 0.702], ["O", 0.2525, 0.4648, 0.7773], ["Dy", 0.6221, 0.6509, 0.929], ["O", 0.6552, 0.3292, 0.6477], ["O", 0.5107, 0.8662, 0.7342], ["O", 0.154, 0.8201, 0.6465], ["O", 0.5527, 0.236, 0.8521], ["O", 0.5101, 0.0439, 0.7871], ["Dy", 0.0782, 0.4161, 0.7484], ["O", 0.1721, 0.8641, 0.9578], ["Dy", 0.3526, 0.8799, 0.9354], ["Dy", 0.992, 0.8228, 0.9275], ["Dy", 0.3216, 0.0745, 0.8775], ["O", 0.9214, 0.7297, 0.6995], ["O", 0.2512, 0.5196, 0.716], ["Dy", 0.6564, 0.1129, 0.864], ["Dy", 0.4932, 0.3406, 0.6781], ["O", 0.7634, 0.0506, 0.7875], ["O", 0.6505, 0.4858, 0.9064], ["O", 0.3534, 0.1441, 0.756], ["O", 0.0105, 0.5011, 0.6469], ["O", 0.03, 0.5056, 0.9604], ["O", 0.8056, 0.835, 0.9069], ["Al", 0.7066, 0.1783, 0.7812], ["Dy", 0.3412, 0.832, 0.8128], ["O", 0.6296, 0.9822, 0.9035], ["Dy", 0.4382, 0.1846, 0.806], ["Dy", 0.3009, 0.9819, 0.6717], ["O", 0.29, 0.0031, 0.8314], ["O", 0.6724, 0.338, 0.9587]]}, "definitions": "The barrier for holes is the channel's valence edge less the insulator's, and that for electrons is the insulator's conduction edge less the channel's. By our own rule, the glass's valence edge passes over one filled level for every 20 anions, which in oxides usually puts it 0.2 to 0.7 eV under the highest, and with nitrogen can put it further. Its conduction edge passes over up to as many empty levels that are spread over fewer than ten atoms.", "run_times": ["r²SCAN and HSE06 on the channel's crystal in our DFT code (4 atoms): 11 s on 16 vCPUs (Intel Xeon).", "melt, quench and vibrations of the glass with PET-MAD, 6 runs (100 atoms): 1,409 to 1,731 s each on 4 vCPUs (AMD EPYC).", "r²SCAN relaxation of the glass in our DFT code, 6 runs (100 atoms): 188 to 590 s each on 16 vCPUs (Intel Xeon).", "levels of the glass in our DFT code, once with HSE06 and twice with dielectric-dependent PBE0, 6 runs (100 atoms): 332 to 655 s each on 16 vCPUs (Intel Xeon).", "melt and quench of the insulator on the channel with PET-MAD, 10 runs (282 atoms): 509 to 1,681 s each on 16 vCPUs (AMD EPYC, Intel Xeon).", "r²SCAN relaxation of the stack in our DFT code, 10 runs (372 atoms): 455 to 1,634 s each on 16 vCPUs (Intel Xeon)."]}